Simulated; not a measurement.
{"material": "amorphous Si₅₀Te₅₀ oxide", "nominal_atomic_percent": {"O": 66.67, "Si": 16.67, "Te": 16.67}, "how_its_cells_were_made": "The learned potential PET-MAD-S 1.6 cooled 6 melts of about 102 atoms (starting temperature 3400 to 4100 K) at 74 to 89 K/ps, with its pressure corrected to DFT's, to 45% of their starting temperature, and then to 300 K in a few ps. VASP, in r²SCAN+rVV10 without spin, then relaxed each glass's atoms and volume at 0 K. Springs kept the hot anions from pairing. So fast a quench leaves more disorder than a real glass has, and the composition may really crystallise or unmix.", "cell": "Number 1 of 6. One cell's values scatter about the glass's.", "atoms_in_the_cell": {"O": 68, "Si": 17, "Te": 17}, "structure": {"method": "A learned potential's quench, last relaxed in r²SCAN+rVV10 by our DFT code.", "cubic_cell_side_angstrom": 11.4, "positions_angstrom": {"O": [[10.43, 9.93, 1.27], [3.25, 2.5, 0.94], [4.49, 0.66, 11.32], [10.09, 8.34, 5.95], [0.48, 5.36, 10.62], [3.0, 4.59, 10.68], [2.81, 1.36, 7.34], [7.94, 8.32, 1.14], [1.28, 3.63, 3.07], [9.8, 9.14, 10.28], [6.19, 8.6, 9.94], [4.71, 1.05, 5.51], [8.21, 8.07, 4.31], [10.44, 9.99, 7.92], [3.67, 3.82, 4.34], [4.84, 9.98, 8.1], [11.18, 11.33, 10.53], [0.12, 1.66, 1.08], [7.62, 2.26, 9.51], [1.04, 9.12, 11.27], [8.89, 2.04, 5.1], [10.71, 7.31, 3.65], [2.46, 1.5, 4.16], [7.42, 5.65, 0.49], [6.2, 9.12, 5.85], [11.27, 1.68, 7.38], [0.57, 5.89, 1.69], [7.44, 6.54, 7.1], [11.19, 7.33, 8.11], [1.01, 6.34, 6.06], [8.79, 1.84, 1.57], [4.35, 7.06, 4.0], [1.08, 9.81, 3.29], [1.07, 9.22, 6.57], [2.57, 7.16, 10.61], [3.09, 8.6, 2.16], [9.23, 5.79, 5.2], [4.63, 1.1, 2.77], [9.97, 6.81, 0.36], [5.19, 5.08, 2.33], [8.19, 10.68, 4.88], [3.77, 9.49, 10.93], [2.09, 9.31, 8.96], [9.09, 4.76, 9.78], [11.21, 4.54, 7.62], [5.44, 1.61, 8.08], [3.47, 10.5, 4.07], [6.22, 2.88, 1.19], [4.25, 3.42, 6.78], [1.91, 5.79, 8.51], [7.89, 4.19, 2.6], [8.57, 0.47, 7.47], [10.09, 2.25, 10.28], [7.86, 9.18, 7.92], [5.97, 4.85, 5.25], [3.54, 8.15, 6.92], [1.33, 2.11, 10.18], [10.56, 0.37, 3.29], [5.3, 3.37, 10.09], [6.52, 9.52, 3.22], [2.67, 11.24, 1.68], [1.37, 3.36, 5.65], [5.53, 7.62, 1.54], [6.69, 4.03, 7.91], [3.57, 5.81, 6.13], [6.05, 10.15, 0.84], [2.01, 6.05, 3.73], [10.1, 4.23, 1.09]], "Si": [[10.92, 5.51, 0.5], [11.08, 8.66, 7.18], [11.0, 9.83, 11.13], [2.63, 9.99, 2.74], [0.57, 5.97, 7.58], [2.41, 8.76, 10.46], [7.27, 9.35, 4.65], [4.3, 1.8, 6.93], [9.54, 7.31, 4.83], [1.99, 5.72, 10.12], [6.51, 8.88, 1.73], [2.2, 3.09, 4.28], [4.4, 4.54, 5.62], [6.22, 2.84, 8.87], [3.87, 0.68, 4.17], [3.8, 0.98, 1.34], [0.03, 1.51, 10.85]], "Te": [[1.24, 2.86, 7.52], [6.08, 3.58, 2.94], [8.03, 3.68, 0.67], [8.23, 7.11, 11.05], [10.64, 9.86, 3.1], [8.87, 10.47, 8.87], [10.36, 2.16, 2.49], [4.0, 6.74, 2.18], [3.44, 2.73, 10.43], [7.7, 4.92, 6.34], [2.66, 7.23, 5.22], [2.84, 9.85, 7.31], [9.24, 3.21, 8.85], [9.5, 0.48, 5.78], [5.43, 10.32, 10.44], [0.26, 5.42, 3.5], [6.04, 8.43, 7.71]]}}, "density": {"method": "The volume that VASP's r²SCAN+rVV10 gave after the learned potential's quench.", "known_error": "It was 4% from the measured density (root mean square) in 45 oxide glasses and dense films.", "g_per_cm3": 4.19}, "thermal_conductivity": {"method": "Calculated by the harmonic theory of Allen and Feldman, in r²SCAN+rVV10 without spin, by our plane-wave PAW DFT code. That relaxed the cell's atoms again at its volume, to 0.003 eV/Å, and found its force constants by perturbation theory, at 500 eV and Γ. They were interpolated to 4×4×4 wavevectors, with the long-ranged forces of the Born charges. A mode's diffusivity sums its couplings to the others by the heat flux, and we gave that sum's delta function a Gaussian's standard deviation of 1.2 meV, which is four spacings of the lower half of the modes. The modes have Bose–Einstein statistics, and the structure is frozen at every temperature. Anharmonicity, the long free paths of sound waves, any electrons' heat and a film's interfaces are left out.", "known_error": "It usually reads low, and it failed its check on films. For about 55 bulk oxide glasses at room temperature, it gave a median 0.8 of the measured value, and 0.65 to 1.1 for eight in ten. About a quarter of those were measured as diffusivities, which we multiplied by our own heat capacities. For 19 oxide and nitride films the median was 0.8 too, but that range was 0.5 to 1.6, and it predicted the changes between one laboratory's films no better than assuming none. In–Zn and In–Ga–Zn oxides read 0.45 to 0.75, and no oxide of Hf or Zr could be checked. Other temperatures are nearly unchecked, and the cold values can be much lower still, as Si₃N₄'s was at 100 K.", "cautions": ["Some of these results are doubtful; see the notes after them."], "at_300_k_w_per_m_k": 0.588, "along_x_y_and_z_at_300_k_w_per_m_k": [0.628, 0.574, 0.562], "by_temperature_w_per_m_k": {"100 K": 0.346, "150 K": 0.445, "200 K": 0.509, "250 K": 0.554, "300 K": 0.588, "400 K": 0.634, "500 K": 0.663, "600 K": 0.682}, "notes_on_the_results": {"cautions": ["In this cell, some interpolated modes away from Γ are imaginary, and are left out."]}}, "dielectric_response": {"method": "Perturbation theory in r²SCAN+rVV10 by our DFT code, on a shifted 2×2×2 mesh, with the ions' part from the harmonic modes at Γ. One soft mode can dominate that part in a cell.", "known_error": "These weren't themselves checked against measurements. In 356 oxide cells both constants were a median 2% above those of a method in VASP, whose static constant erred by about 25% against measured oxides. That one was 1.6 to 1.8 times too high for five of nine films with much La or Zr, and only 0.4 to 0.6 of the four highest measured constants, those of Nb₂O₅, SrTa₂O₆, LaLuO₃ and a bismuth borate.", "electronic_dielectric_constant": 3.44, "static_dielectric_constant": 16.8, "mean_born_charges_e": {"O": -1.97, "Si": 3.58, "Te": 4.28}}, "run_times": ["r²SCAN+rVV10 relaxation, perturbation theory with a field and Allen–Feldman sums in our DFT code (102 atoms): 629 s on 16 vCPUs (AMD EPYC)."]}